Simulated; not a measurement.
{"formula": "Cr2As3", "space_group": "C2/m", "property": "orbital make-up of the electronic states", "method": {"name": "r²SCAN, with Löwdin's projections of the states", "program": "our DFT code", "known_error": "In our tests on 61 crystals, our DFT code and VASP agreed within 0.05 eV on a centre and 1 point on a share nine times in ten, but another choice of orbitals often changes a share by 10 to 60% of itself, and typically moves a centre by 0.1 eV, or by 0.3 for an early metal's d and 0.7 for a metal's p."}, "notes": ["Our DFT code projects the states on free atoms' orbitals, made orthogonal by Löwdin's method, and our own script averages over energy, so counts and shares are approximate.", "A shell's centre is the mean energy of the middle 80% of its filled states, over all its element's atoms, and its marks are the means around their 10% and 90% points. Its count includes its share of the bonds, so a formally empty shell has one too.", "Energies are from the Fermi level, and states are counted down to −17 eV. A shell may have gaps between its marks, so its centre is a mean and needn't be a level. Weight in a distant band can pull a mark far out, and the centre too.", "Densities of states are of both spins, and are converged to about 5%, except beside narrow peaks and in dips. Those at the Fermi level are averaged over about 0.1 eV, so beside a steep edge they take in its tail.", "The rest of the states lies in shells that aren't named, such as most elements' outer s, or in no orbital, as between the atoms. Most metals' empty p shells aren't projected on, so their neighbours' counts and shares take in part of that weight.", "The remaining notes are on the crystal's structure and ground state.", "r²SCAN puts the magnetic metals Cr, Fe and Co too low in energy beside many of their compounds, so one that has been made can seem unstable, most of all where that element is among its competing phases.", "r²SCAN can give a metal moments that are too large, or that the real one lacks, and can choose the wrong order.", "r²SCAN's large moments on Cr made several metals' volumes over 5% too large in our tests."], "values": {"filled_shells": {"Cr 3d": {"electrons_per_atom": 5.0, "centre_eV": -2.14, "lower_mark_eV": -5.0, "upper_mark_eV": -0.8}, "As 4s": {"electrons_per_atom": 1.7, "centre_eV": -10.88, "lower_mark_eV": -12.7, "upper_mark_eV": -7.1}, "As 4p": {"electrons_per_atom": 3.5, "centre_eV": -3.06, "lower_mark_eV": -5.9, "upper_mark_eV": -0.9}}, "states_at_the_fermi_level_per_eV_per_atom": 0.23, "mean_states_per_eV_per_atom_in_ranges_from_the_fermi_level": {"−1.5 to 0 eV": 0.71, "−0.3 to 0 eV": 0.28, "0 to 0.3 eV": 0.17, "0 to 1.5 eV": 0.45}, "shares_at_the_fermi_level_percent": {"As 4p": 50, "Cr 3d": 44, "As 4s": 3, "the rest": 3}, "states_at_the_fermi_level_per_eV_per_atom_of_its_element": {"Cr 3d": 0.25, "As 4s": 0.011, "As 4p": 0.19}}, "structure": {"cell": {"a": 12.465, "b": 3.616, "c": 9.098, "beta": 122.69}, "sites": [["Cr", "4i", 0.1327, 0, 0.3523], ["Cr", "4i", 0.2466, 0, 0.1384], ["As", "4i", 0.1029, 0, 0.8218], ["As", "4i", 0.3741, 0, 0.4634], ["As", "4i", 0.3947, 0, 0.8641]], "relaxed_in": "r²SCAN", "starting_structure": "a guess, made by putting other elements into another crystal's structure, and relaxing or resizing it with learned potentials"}, "ground_state": {"method": "r²SCAN", "program": "our DFT code", "energy_above_hull_meV_per_atom": 96, "magnetic_order": "antiferromagnetic"}, "notes_on_the_results": {"notes": ["Within 1.5 eV of the Fermi level the density of states, per eV and atom and averaged over about 0.1 eV, is highest (1.24) at −1.20 eV. Within 1.5 eV of the Fermi level it is lowest (0.16) at +0.20 eV."]}, "run_times": {"this_property": ["Our DFT code, r²SCAN single point with density of states (20 atoms, 300 k-points, 2,166-point k-mesh for the density of states, spin-polarised): 7.0 min on 16 vCPUs (AMD EPYC)."]}}